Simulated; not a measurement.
{"subject": "Segregation of B as an interstitial to the Σ3 (111)[1-10] symmetric tilt boundary of RhAl (CsCl type)", "series": ["Guests as interstitials at the Σ3 (111)[1-10] symmetric tilt boundary of RhAl (CsCl type), in which the guest changes", "B as an interstitial at the grain boundaries of RhAl (CsCl type), in which the boundary changes"], "method": "Plane-wave PAW r²SCAN, at a cutoff of 450 eV, with no spin–orbit coupling, zero-point energy or entropy. The periodic cell has 112 sites and one guest for every 0.61 nm² of the boundary, 8.4 Å from its images. Its size is fixed, and its second boundary, whose atoms are held, is 12.4 Å away. The learned potential PET-MAD proposed forms at the boundary from 49 starts. r²SCAN relaxed 2 of those forms, mostly the likeliest to be lowest. The perfect crystal, in a cell of 128 sites, was searched likewise. Throughout, the perfect crystal included, the guest is an added atom. It may prefer another sort of site, which isn't compared here. A guest beside a vacancy wasn't tried, and a large one may lie lower there. Relaxations ran to 0.015 eV/Å, looser than the program's default, on 6 k-points with a Gaussian smearing of 0.25 eV. Each energy is a single point on 39 k-points, at a smearing of 0.15 eV, with a search for lower electronic states, extrapolated to no smearing. In those the program solves a few k-points and interpolates to the rest, which isn't its default, and the search's trials take a coarser mesh. The other cells' meshes are about as dense. The other methods are such single points on r²SCAN's lowest structures, scaled to their own volume of RhAl: PBEsol (360 eV, lengths × 0.9977) and RPBE (360 eV, lengths × 1.0142). Neighbours are an element's atoms up to 1.25 times as far as its nearest. A Bader charge is left out where the program warned that the basins are ill-defined. A segregation energy is a form's energy less that of the guest's lowest form in the perfect crystal, so a negative one means that the boundary binds it. The perfect crystal's lowest form was also relaxed in r²SCAN in a cell of 432 sites. That changes its lowest energy by -0.13 eV in r²SCAN, and the segregation energies count from there. PBEsol and RPBE take r²SCAN's change. Whether the guest would dissolve or precipitate isn't tested.", "known_errors": "In our tests on 6 cases in conducting compounds, twice the area moved the lowest segregation energy by 0.03 eV on average (3% of the mean size, and at most 0.05 eV), and the change in the work of separation by 0.02 eV on average (2% of the mean size, and at most 0.03 eV). Harder searches on other potentials found a form over 0.05 eV lower, in the bulk or at the boundary, in 1 of 20 random cases, and on the faces in 1 of 20. The wider cells were of NiAl, RuAl and TiN, the searches were in those, ZrN and TaN, and neither had a silicide or an antisite. An added guest in a conducting compound has many forms. ", "lab_check": "Too few measurements could be compared to pass or fail our segregation energies in conducting compounds. Against the only one, a loosely measured free energy in NiAl, r²SCAN bound the guest too strongly, by 438% of the measured size.", "clean_boundary": {"method": "r²SCAN", "crystal": "CsCl type", "sigma": 3, "disorientation_deg": 60.0, "energy_J_m2": 1.667, "excess_volume_A": 0.4, "work_of_separation_J_m2": 3.26, "roomiest_hole_radius_A": 2.08, "roomiest_hole_radius_in_the_bulk_A": 1.67, "repeat_in_coincidence_cells": 1, "found_by": "A search of 989 trials on interatomic potentials, ranked by the learned PET-MAD, varied the grains' slide, the boundary's number of atoms and its repeat, at the crystal's composition. r²SCAN relaxed the lowest candidates, and this is the lowest of those that ended soundly, or the simplest that ties with it."}, "in_the_perfect_crystal": [{"form": "interstitial", "r²SCAN": {"nearest_site_of_the_clean_cell_A": 1.49, "guest_to_neighbours_A": {"Rh": [1.83, 1.83], "Al": [2.2, 2.2, 2.2, 2.2]}, "guest_Voronoi_volume_A3": 8.9, "largest_move_of_the_host_A": 0.34, "guest_Bader_charge_e": -0.86, "guest_Hirshfeld_moment_muB": 0.0}, "PBEsol": {"guest_Hirshfeld_moment_muB": 0.0}, "RPBE": {"guest_Hirshfeld_moment_muB": 0.0}}, {"form": "interstitial", "r²SCAN": {"nearest_site_of_the_clean_cell_A": 1.49, "guest_to_neighbours_A": {"Al": [1.94, 1.94], "Rh": [2.1, 2.1, 2.1, 2.1]}, "guest_Voronoi_volume_A3": 8.6, "largest_move_of_the_host_A": 0.45, "guest_Bader_charge_e": -1.17, "guest_Hirshfeld_moment_muB": 0.24, "above_the_lowest_eV": 0.37}}], "at_the_boundary": [{"form": "interstitial, on the plane", "such_places_per_nm2": 6.51, "r²SCAN": {"nearest_site_of_the_clean_cell_A": 1.93, "guest_to_neighbours_A": {"Rh": [1.99, 1.99, 2.28, 2.31, 2.31]}, "guest_Voronoi_volume_A3": 10.2, "largest_move_of_the_host_A": 0.14, "guest_Hirshfeld_moment_muB": 0.0, "segregation_energy_eV": -3.25}, "PBEsol": {"guest_Hirshfeld_moment_muB": 0.0}, "RPBE": {"guest_Hirshfeld_moment_muB": 0.0}}], "lowest_form": {"segregation_energy_eV": {"r²SCAN": -3.25, "PBEsol": -3.32, "RPBE": -2.89}, "agreement": "The methods agree on the sign. In r²SCAN, PBEsol and RPBE the boundary binds the guest. They span 0.43 eV, or 13% of the largest."}, "cohesion": {"method": "The cell is parted at a weak cut, though not the weakest, by 13 Å of vacuum, with a dipole correction, and relaxed. The change in the work of separation is the guest's energy on the faces less that in its lowest form at the boundary (Rice and Wang's measure), so a positive one strengthens it and a negative one embrittles it. This is ideal brittle parting, with no plasticity, and it matters only as far as the guest gathers there. r²SCAN relaxed 1 of the potential's forms on the faces.", "lab_check": "Too few measurements could be compared to pass or fail our changes to cohesion in conducting compounds. r²SCAN had the right sign for 0 of 2 guests that mechanical tests find to strengthen NiAl's boundaries, or for 2 of 2 with the guest left where the cut finds it. No other compound was checked.", "doubts": ["Some of these results are doubtful; see the notes after them."], "with_the_guest_in_its_lowest_form_on_or_just_under_either_face": {"form": "added, 0.3 Å beyond the outermost plane of a face that ends in Rh", "r²SCAN": {"guest_to_neighbours_A": {"Rh": [2.06, 2.12, 2.12, 2.12], "Al": [2.7, 2.7, 2.71]}, "largest_move_of_the_host_A": 0.33, "guest_Bader_charge_e": 0.1, "guest_Hirshfeld_moment_muB": 0.0, "change_in_work_function_eV": -0.04, "segregation_energy_eV": -4.37}, "PBEsol": {"guest_Hirshfeld_moment_muB": 0.0}, "RPBE": {"guest_Hirshfeld_moment_muB": 0.0}, "change_in_work_of_separation_eV_per_guest": {"r²SCAN": -1.12, "PBEsol": -1.0, "RPBE": -0.92}, "at_this_coverage": {"r²SCAN": {"J_m2": -0.29, "percent_of_the_clean_work": -9.0}}, "agreement": "The methods agree on the sign. In r²SCAN, PBEsol and RPBE it lowers the work of this parting, which may not be the easiest. They span 0.20 eV, or 18% of the largest."}, "with_the_guest_left_where_that_cut_finds_it": "the same form", "notes_on_the_results": {"doubts": ["So its faces are metastable, and the value of a guest that disturbs them is unsure by up to about 0.3 eV."]}}, "structure": {"about": "The lowest form at the boundary, relaxed in r²SCAN, in Å, from the guest outwards. The boundary is normal to z.", "cell": [[8.425, 0.0, 0.0], [4.212, 7.296, 0.0], [0.0, 0.0, 24.867]], "atoms": "B 0.00 0.00 0.00; Rh 0.00 0.03 1.99; Rh 0.00 0.03 -1.99; Rh 0.00 -2.28 0.00; Rh 1.99 1.17 0.00; Rh -1.99 1.17 0.00; Al 2.15 -1.22 -1.24; Al 2.15 -1.22 1.24; Al -2.15 -1.22 -1.24; Al -2.15 -1.22 1.24; Al 0.00 2.51 1.24; Al 0.00 2.51 -1.24; Al 0.00 -2.42 -2.76; Al 0.00 -2.42 2.76; Al 2.12 1.25 2.76; Al 2.12 1.25 -2.76; Al -2.12 1.25 -2.76; Al -2.12 1.25 2.76; Rh 2.09 -1.18 -3.70; Rh 2.09 -1.18 3.70; Rh -2.09 -1.18 -3.70; Rh -2.09 -1.18 3.70; Rh 0.00 2.44 3.70; Rh 0.00 2.44 -3.70; Al 0.00 0.03 4.58; Al 0.00 0.03 -4.58; Rh 2.10 -3.63 -1.96; Rh 2.10 -3.63 1.96; Rh -2.10 -3.63 -1.96; Rh -2.10 -3.63 1.96; Rh 4.21 0.03 -1.96; Rh 4.21 0.03 1.96; Rh -4.21 -2.40 0.00; Al 4.21 2.46 -1.25; Al 4.21 2.45 1.25; Al -4.21 -2.41 2.76; Al -4.21 -2.41 -2.76; Rh 0.00 -2.41 -5.39; Rh 0.00 -2.41 5.39; Rh 2.11 1.25 -5.39; Rh 2.11 1.25 5.39; Rh -2.11 1.25 5.39; Rh -2.11 1.25 -5.39; Rh 4.21 2.46 3.70; Rh 4.21 2.46 -3.70; Al 2.11 -3.62 -4.50; Al 2.11 -3.62 4.50; Al -2.11 -3.62 -4.50; Al -2.11 -3.62 4.50; Al 4.21 0.02 -4.50; Al 4.21 0.02 4.50; Al 2.11 -1.19 -6.24; Al 2.11 -1.19 6.24; Al -2.11 -1.19 6.24; Al -2.11 -1.19 -6.24; Al 0.00 2.46 6.24; Al 0.00 2.46 -6.24; Rh 0.00 0.03 7.11; Rh 0.00 0.03 -7.11; Rh -4.21 -2.40 -5.37; Rh -4.21 -2.40 5.37; Al 4.21 2.46 -6.24; Al 4.21 2.46 6.24; Rh 2.10 -3.62 -7.09; Rh 2.11 -3.62 7.09; Rh -2.11 -3.62 -7.09; Rh -2.11 -3.62 7.09; Rh 4.21 0.03 -7.09; Rh 4.21 0.03 7.09; Al 0.00 -2.40 -7.97; Al 0.00 -2.40 7.97; Al 2.11 1.25 -7.97; Al 2.11 1.25 7.97; Al -2.11 1.25 7.97; Al -2.11 1.25 -7.97; Rh 2.11 -1.19 -8.77; Rh 2.11 -1.19 8.77; Rh -2.11 -1.19 8.77; Rh -2.11 -1.19 -8.77; Rh 0.00 2.46 8.77; Rh 0.00 2.46 -8.77; Al -4.21 -2.40 -7.97; Al -4.21 -2.40 7.97; Al 0.00 0.03 -9.74; Al 0.00 0.03 9.74; Rh 4.21 2.46 -8.77; Rh 4.21 2.46 8.77; Al 2.10 -3.62 -9.73; Al 2.10 -3.62 9.73; Al -2.11 -3.62 9.73; Al -2.11 -3.62 -9.73; Al 4.21 0.03 -9.73; Al 4.21 0.03 9.73; Rh 0.00 -2.40 10.50; Rh 0.00 -2.40 -10.50; Rh 2.10 1.25 10.50; Rh 2.10 1.25 -10.50; Rh -2.11 1.25 -10.50; Rh -2.11 1.25 10.50; Al 2.10 -1.18 11.21; Al 2.10 -1.18 -11.21; Al -2.11 -1.18 11.21; Al -2.11 -1.18 -11.21; Al 0.00 2.46 11.21; Al 0.00 2.46 -11.21; Rh -4.21 -2.40 10.50; Rh -4.21 -2.40 -10.50; Al 4.21 2.46 11.21; Al 4.21 2.46 -11.21; Rh 0.00 0.03 -12.43; Rh 2.10 -3.62 -12.43; Rh -2.11 -3.62 -12.43; Rh 4.21 0.03 -12.43"}, "run_times": ["relaxations with the learned potential PET-MAD, which propose the guest's sites, 3 runs (112 to 128 atoms): 136 to 232 s each on 16 vCPUs (AMD EPYC).", "r²SCAN relaxation, 12 runs (112 to 129 atoms): 87 to 694 s each on 8 vCPUs (AMD EPYC, Intel Xeon).", "r²SCAN single point, with a search for lower electronic states, in the DFT code, 4 runs (128 to 433 atoms): 29 to 142 s each on one H100.", "r²SCAN single point, with a search for lower electronic states, in the DFT code, 3 runs (128 to 129 atoms): 207 to 805 s each on 16 vCPUs (AMD EPYC).", "PBEsol stresses of the perfect crystal, for its lattice, in the DFT code (2 atoms): 10 s on 16 vCPUs (AMD EPYC).", "PBEsol single point, with a search for lower electronic states, in the DFT code (129 atoms): 103 s on 16 vCPUs (AMD EPYC).", "PBEsol single point, with a search for lower electronic states, in the DFT code (128 atoms): 21 s on one H100.", "RPBE stresses of the perfect crystal, for its lattice, in the DFT code (2 atoms): 8 s on 16 vCPUs (AMD EPYC).", "RPBE single point, with a search for lower electronic states, in the DFT code (129 atoms): 102 s on 16 vCPUs (AMD EPYC).", "RPBE single point, with a search for lower electronic states, in the DFT code (128 atoms): 17 s on one H200.", "r²SCAN single point, with a search for lower electronic states, in the DFT code, 2 runs (112 to 113 atoms): 553 to 775 s each on 8 vCPUs (AMD EPYC, Intel Xeon).", "PBEsol single point, with a search for lower electronic states, in the DFT code, 4 runs (112 to 113 atoms): 202 to 548 s each on 8 vCPUs (AMD EPYC, Intel Xeon).", "RPBE single point, with a search for lower electronic states, in the DFT code, 4 runs (112 to 113 atoms): 212 to 572 s each on 8 vCPUs (AMD EPYC, Intel Xeon).", "r²SCAN single point, with a search for lower electronic states, in the DFT code, 2 runs (112 to 113 atoms): 38 to 47 s each on one H200.", "r²SCAN relaxation (433 atoms): 17 s on one H100."]}